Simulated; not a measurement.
{"formula": "Co5ZnAl4", "space_group": "P4/mmm", "property": "electric field gradients and quadrupole couplings", "method": {"name": "r²SCAN", "program": "dft", "known_error": "In our tests on 74 crystals, none a known magnet or with a U, 83 quadrupole couplings lay typically 10% from the measured ones, but small ones can be far off, and in four salts with nearly degenerate d orbitals Fe's Mössbauer splittings were mostly 1.6 to 3 times too large."}, "notes": ["The gradients are for atoms at rest. Vzz is the tensor's principal value of largest size. A coupling is the size of eQVzz/h, for the isotope's tabulated quadrupole moment Q (Stone, IAEA, INDC(NDS)-0833, 2021). A site's number counts its element's sites in the structure's order.", "The gradients are those of the magnetic state, whose order, uneven filling of the orbitals or slight distortion can give a site a gradient or an asymmetry that the structure's symmetry forbids. Where it makes a site's atoms differ, the largest is given. An NQR line leaves out the hyperfine field of that order, which would split it.", "The remaining notes are on the crystal's structure and ground state.", "r²SCAN puts the magnetic metals Cr, Fe and Co too low in energy beside many of their compounds, so one that has been made can seem unstable, most of all where that element is among its competing phases."], "caution": "Some of these results are doubtful; see the notes after them.", "structure": {"cell": {"a": 2.849, "c": 14.083}, "sites": [["Co", "1a", 0, 0, 0], ["Co", "2g", 0, 0, 0.1989], ["Co", "2g", 0, 0, 0.3976], ["Zn", "1d", 0.5, 0.5, 0.5], ["Al", "2h", 0.5, 0.5, 0.1001], ["Al", "2h", 0.5, 0.5, 0.3008]], "relaxed_in": "r²SCAN", "starting_structure": "a calculated one from the Alexandria database"}, "values": {"sites": {"Co1": {"Vzz_1e21_V_per_m2": 1.06, "asymmetry": 0.87, "isotope": "59Co", "quadrupole_coupling_size_MHz": 10.8, "highest_NQR_line_MHz": 2.12}, "Co2": {"Vzz_1e21_V_per_m2": 1.22, "asymmetry": 0.58, "isotope": "59Co", "quadrupole_coupling_size_MHz": 12.4, "highest_NQR_line_MHz": 2.56}, "Co3": {"Vzz_1e21_V_per_m2": 1.54, "asymmetry": 0.89, "isotope": "59Co", "quadrupole_coupling_size_MHz": 15.7, "highest_NQR_line_MHz": 3.08}, "Zn": {"Vzz_1e21_V_per_m2": 0.25, "asymmetry": 0.93, "isotope": "67Zn", "quadrupole_coupling_size_MHz": 0.734, "highest_NQR_line_MHz": 0.196}, "Al1": {"Vzz_1e21_V_per_m2": -0.12, "asymmetry": 0.33, "Vzz_axis": "at right angles to c", "isotope": "27Al", "quadrupole_coupling_size_MHz": 0.425, "highest_NQR_line_MHz": 0.125}, "Al2": {"Vzz_1e21_V_per_m2": -0.13, "asymmetry": 0.47, "Vzz_axis": "at right angles to c", "isotope": "27Al", "quadrupole_coupling_size_MHz": 0.467, "highest_NQR_line_MHz": 0.135}}}, "ground_state": {"method": "r²SCAN", "program": "dft", "energy_above_hull_meV_per_atom": 32, "magnetic_order": "antiferromagnetic"}, "notes_on_the_results": {"notes": ["By Löwdin's projections, Al1's p orbital along the axis of Vzz holds 0.81 electrons, and the two across it 0.80 each on average; Al2's p orbital along the axis of Vzz holds 0.83 electrons, and the two across it 0.85 each on average. These counts move charge from anions to cations, so they compare only between sites with like neighbours, and to about 0.03 electron. In our tests an imbalance of under 0.2 electron followed the gradient poorly.", "At Co1, Co2, Co3 and Zn, a coarser mesh of k-points may change the gradient by up to a quarter, or by 0.04 × 10²¹ V/m² where it is small.", "Where the asymmetry is near 1, Vzz's sign and axis say little.", "The remaining notes are on the crystal's structure and ground state.", "DFT often gives a metal weak moments that the real one lacks, so this one's may not be real.", "In its magnetic order, a distortion strains the crystal by up to 1.3%, which is averaged out in the structure that is given."]}, "run_times": {"this_property": ["r²SCAN single point with electric field gradients, 2 runs (20 atoms, spin-polarised): 1.7 min (459 k-points) and 2.6 min (880 k-points) on 16 vCPUs (AMD EPYC).", "r²SCAN single point (20 atoms, 392 k-points, spin-polarised): 2.1 min on 16 vCPUs (AMD EPYC).", "Together these used 1.7 vCPU-hours."]}}